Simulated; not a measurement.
{"formula": "KCuMn2Br8", "space_group": "P-3", "property": "plasma frequency and Fermi velocity", "method": {"name": "r²SCAN+U+rVV10 (U = 1.7 eV on Mn)", "program": "The DFT code and BoltzTraP2 26.3.1", "known_error": "In our tests on 28 metals, its plasma frequencies missed the measured ones by 13% in the median and were mostly too high, most of all in the magnets Fe and FeSn, at 1.7 and 2.6 times the measured."}, "notes": ["BoltzTraP2 interpolated the bands from 364 irreducible k-points. The sums over the Fermi surface are at 300 K, without spin–orbit coupling. The plasma frequency is Drude's, unscreened. All electrons are taken to have one mean free path λ, which isn't calculated. Correlations that make electrons heavier are left out.", "These figures depend on the U, and this method can leave a real Mott insulator metallic.", "These are the figures of the magnetic order that is given, and can change much with that order.", "The remaining notes are on the crystal's structure and ground state.", "r²SCAN binds monovalent Cu in halides too weakly against divalent Cu and the metal, by 0.3 to 0.5 eV for each Cu atom in our tests against measurement. So it makes the real CuCl, CuBr and CuI unstable, and halides with less Cu too stable.", "r²SCAN+U+rVV10 can choose the wrong magnetic order, or give one to a crystal that really has none."], "caution": "Some of these results are doubtful; see the notes after them.", "values": {"plasma_frequency_eV": 0.38, "rms_fermi_velocity_1e5_m_per_s": 1.25, "resistivity_times_mean_free_path_1e-16_ohm_m2": 449, "lowest_plasma_frequency_eV": 0.37, "highest_plasma_frequency_eV": 0.4, "resistivity_times_mean_free_path_along_best_axis_1e-16_ohm_m2": 439, "resistivity_times_mean_free_path_along_worst_axis_1e-16_ohm_m2": 470, "spin_polarisation_of_current_percent": 100}, "structure": {"cell": {"a": 6.611, "c": 8.999}, "sites": [["K", "1a", 0, 0, 0], ["Cu", "1b", 0, 0, 0.5], ["Mn", "2d", "1/3", "2/3", 0.2699], ["Br", "2d", "1/3", "2/3", -0.0012], ["Br", "6g", -0.0288, 0.2924, 0.3343]], "relaxed_in": "r²SCAN+U+rVV10 (U = 1.7 eV on Mn)", "starting_structure": "a calculated one from the Alexandria database"}, "ground_state": {"method": "r²SCAN+U+rVV10", "program": "dft", "energy_above_hull_meV_per_atom": 100, "magnetic_order": "ferrimagnetic"}, "notes_on_the_results": {"notes": ["The plasma frequency is 0.37 eV in the ab plane and 0.40 along c, with a root mean square of 0.38.", "The resistivity times λ is 439 × 10⁻¹⁶ Ω m² in the ab plane and 470 along c, with a harmonic mean of 449.", "The mean plasma frequency is 0.38 eV for the majority spin and 0.00 eV for the minority spin, which add in squares. In these sums the two spins have 0.10 and 0.00 states per eV and atom. With one relaxation time, the current's spin polarisation is 100%, in favour of the majority spin.", "In this method it has few carriers, whose number rests on a slight overlap of the bands, so these figures are only rough.", "The remaining notes are on the crystal's structure and ground state.", "The Mn ions lie on a symmetry axis and, by a rough count from the net moment, may have their d level partly filled, and no run started from a Jahn–Teller distortion that alternates from ion to ion. So r²SCAN+U+rVV10 could have missed a gap that needs such a distortion, or an order of the orbitals or charges.", "The crystal comes out as a metal with its U, which suits insulators: a U favours moments, and an order of charges or orbitals that would open a gap can be missed."]}, "run_times": {"this_property": ["r²SCAN+U+rVV10 single point with band energies, 5 runs (12 atoms, 288 k-points, spin-polarised): from 21 s (bands at 52 k-points) to 1.8 min (bands at 320 k-points) on 16 vCPUs (Intel Xeon), summing to 4.1 min.", "BoltzTraP2, band interpolation and Boltzmann transport, 3 runs (12 atoms, 9 bands): from 2 s (116 irreducible k-points) to 3 s (364 irreducible k-points) on 4 vCPUs (Intel Xeon), summing to 8 s.", "Together these used 66 vCPU-minutes."]}}